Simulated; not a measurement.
{"film": "amorphous In–Ga–Zn oxide (In:Ga:Zn = 4:2:3)", "defect": "one added H", "method": "Plane-wave PAW DFT in VASP 6.6.1, with the potentials In_d, Ga_d_GW, Zn, O and H, at 450 eV, in a periodic amorphous cell of about 72 metal atoms, made self-consistent at the one k-point (¼, ¼, ¼). Each run begins with a rough one in PBEsol, which in a charged cell gives a BRMIX warning, as it starts from neutral atoms. Every run is a single point at a structure that r²SCAN relaxed in our DFT code, in a cell that a learned potential had quenched. A defect's structure is a minimum from a search about one site. It needn't be the lowest there, nor its charge the stable one. The cell has one defect for about 100 O, and a uniform background cancels any charge. Its O are matched to the perfect film's by the least movement, which also names any vacant site, and a distance from the defect is from the nearest of that site and its H. r²SCAN and LAK are meta-GGAs, and HSE06 is a screened hybrid. A quadrupole coupling, as NMR sees it, is C_Q = eQV_zz/h, where V_zz is the largest principal value in size of the electric field gradient at the nucleus, with the atoms at rest and no spin. η is that tensor's asymmetry, from 0 to 1, and near 1 the sign of C_Q means little. Q is 2.85783 for ²H, −25.58 for ¹⁷O, 772 for ¹¹⁵In, 107 for ⁷¹Ga and 122 for ⁶⁷Zn, in mb (Pyykkö, Mol. Phys. 116, 1328, 2018), the last good to 8%. The cores are frozen, so their polarisation is left out. The atoms described are any H, any hydroxyl's O, the nearest metal to any H on metal and, where electrons are trapped, the nearby metal or pair of metals whose spheres gain most s electrons in r²SCAN. Beside an H, those must also match the metals that hold the electrons in our DFT code. If that leaves no O or no metal, the most changed one is added, which is that within 4 Å whose 1s level the defect moves most, up or down. In, Ga and Zn count as bonded to O within 2.65, 2.35 and 2.5 Å, and to H within 2.45, 2.2 and 2.25, and H to O within 1.3.", "film's_making": "The film is modelled by 6 cubic, periodic and stoichiometric cells of 168 atoms, with no surface and no hydrogen of their own. A learned potential cooled each from a melt, at 10 K/ps from 1,900 to 700 K, at no pressure. 2 more of this film's cells were dropped for beginning to crystallise. r²SCAN relaxed the cells to zero pressure, though a cube keeps a shear stress of about 1 GPa, and aged them: it put a vacancy (neutral, and +2) or a proton at each O, or a hydride beside each metal atom, relaxed, undid that and relaxed again, and kept any form that was over 0.04 eV lower with no O–O or metal–metal bond. A wider search can still find lower ones. A sputtered or ALD film isn't made so, and its structure may differ.", "known_errors": "Against PySCF's r²SCAN with all electrons in 11 small molecules, the gradients at In, Ga and Zn were on average 10 to 12% too small with the usual potentials, and 2 to 4% with semicore ones, which free the next s and p shells. With either they were about 4% too small at O, and 3% too large at H. In four cells of amorphous InGaZnO₄, semicore potentials raised In's by 10%, Ga's by 9% and Zn's by 4%. No value here is corrected for that. In five defects' cells with the usual potentials, a cutoff of 600 eV or four k-points moved an element's in r²SCAN by under 1% on average. No larger cell was tried, and no second code has repeated a film.", "lab_check": "Against seven measured couplings of Zn, Ga and O in crystalline oxides and hydroxides, r²SCAN's median miss was 20%, which misses our bar of 15%, LAK's 20% and HSE06's 18%. r²SCAN's were 20 to 26% too small at three Ga, 43% at the one Zn, and up to 17% too large at three O. With semicore potentials, which we tried afterwards, its median miss was 18%. We found none at In or H, or in a film.", "series": "Quadrupole couplings: added H atoms in amorphous In–Ga–Zn oxide (In:Ga:Zn = 4:2:3)", "cell": {"name": "cell 4, site 80", "atoms_with_no_defect": "In32 Ga16 Zn24 O96", "side_Å": 12.96, "film's_density_g/cm³": 6.04}, "charge": "+1", "hydrogen_is": "a hydroxyl", "atoms_within_4_Å_of_the_defect_or_described_below,_by_their_numbers_in_this_cell,_xyz_in_Å": "H 168: 0.00 0.00 0.00; O 117: 0.95 0.01 0.17; O 100: -0.49 -1.49 -1.68; Zn 69: 1.33 1.82 -0.66; O 75: -1.66 1.74 0.70; Zn 66: 1.62 -1.43 -1.52; Zn 63: -0.63 0.26 -2.63; In 31: -0.69 -2.68 0.10; In 7: 1.42 -0.98 2.18; O 80: -0.05 0.61 2.85; O 161: 0.06 2.08 -2.09; In 28: -1.84 -0.43 2.28; O 114: -2.54 -1.51 0.54; O 115: -0.44 -2.11 2.20; Zn 49: -1.59 2.50 -1.08; O 141: 1.39 -2.95 -0.22; In 12: -0.31 2.64 2.05; O 86: -2.46 0.94 -2.14; O 104: 1.59 -0.23 -3.01; O 149: 0.64 3.35 0.33; O 142: 3.40 -0.53 1.35; In 0: -3.53 -0.41 -1.01; O 81: 3.23 1.68 -1.08", "about_this_form": ["The perfect film here is a lower form of the cell, to which the search for this defect led."], "nuclei": [{"nucleus": "²H of atom 168", "is": "a hydroxyl's H", "neighbours_(and_how_many_O_each_metal_has)": "nearest O at 0.970 and 2.30 Å; its O has Zn at 2.02 Å (4 O), In at 2.29 Å (6 O), Zn at 2.32 Å (5 O)", "C_Q_MHz": {"r²SCAN": 0.291, "LAK": 0.291, "HSE06": 0.293}, "η": {"r²SCAN": 0.08, "LAK": 0.08, "HSE06": 0.08}}, {"nucleus": "¹⁷O of atom 117", "is": "a hydroxyl's O", "neighbours_(and_how_many_O_each_metal_has)": "Zn at 2.02 Å (4 O), In at 2.29 Å (6 O), Zn at 2.32 Å (5 O); H at 0.970 Å", "from_the_defect_Å": 0.97, "in_the_perfect_film": "Zn at 1.91 Å (4 O), Zn at 2.04 Å (5 O), In at 2.12 Å (6 O)", "moved_from_there_Å": 0.17, "in_the_perfect_film_in_r²SCAN": {"C_Q_MHz": 4.17, "η": 0.86}, "C_Q_MHz": {"r²SCAN": -6.29, "LAK": -6.68, "HSE06": -6.29}, "η": {"r²SCAN": 0.74, "LAK": 0.66, "HSE06": 0.77}}, {"nucleus": "⁶⁷Zn of atom 66", "is": "the most changed metal within 4 Å", "neighbours": "O at 1.92, 2.01, 2.05, 2.12 and 2.32 Å; nearest metal Zn at 3.03 Å", "from_the_defect_Å": 2.64, "in_the_perfect_film": "O at 1.95, 2.04, 2.06, 2.09 and 2.15 Å; nearest metal Zn at 2.97 Å", "moved_from_there_Å": 0.18, "in_the_perfect_film_in_r²SCAN": {"C_Q_MHz": 19.2, "η": 0.81}, "C_Q_MHz": {"r²SCAN": 40.7, "LAK": 41.8, "HSE06": 40.9}, "η": {"r²SCAN": 0.47, "LAK": 0.46, "HSE06": 0.5}}], "other_atoms_within_4_Å": {"columns": "the atom (and its neighbours), its distance from the defect in Å, C_Q in MHz in the perfect film in r²SCAN, the same here in r²SCAN, LAK and HSE06, and η here in r²SCAN", "rows": ["O 100 (In2Zn2) 2.30 3.32 3.07 2.90 3.22 0.80", "Zn 69 (4 O) 2.35 -18.9 -13.4 -13.7 -13.9 0.82", "O 75 (In2Zn, was In3Zn) 2.50 -1.89 -1.88 -1.81 -1.92 0.84", "Zn 63 (5 O) 2.72 -10.7 7.1 7.3 7.0 0.84", "In 31 (6 O) 2.77 190 -160 -159 -170 0.61", "In 7 (6 O) 2.78 -140 158 157 167 0.61", "O 80 (In3Zn) 2.91 2.01 1.68 1.55 1.80 0.53", "O 161 (InZn3) 2.95 -3.72 -3.14 -2.95 -3.32 0.22", "In 28 (5 O, was 6 O) 2.96 318 277 275 290 0.78", "O 114 (In4) 3.01 1.95 1.85 1.75 1.94 0.79", "O 115 (In4) 3.08 -2.28 -2.09 -2.01 -2.18 0.07", "Zn 49 (4 O) 3.16 21.1 21.3 21.9 22.0 0.61", "O 141 (In2GaZn) 3.27 2.75 2.71 2.63 2.78 0.80", "In 12 (5 O) 3.36 192 194 192 204 0.93", "O 86 (In2Zn2) 3.40 2.89 2.91 2.79 3.04 0.92", "O 104 (InZn3) 3.41 3.17 2.96 2.76 3.10 0.87", "O 149 (InGaZn) 3.42 5.07 5.00 4.75 5.15 0.72", "O 142 (In2Ga2) 3.69 3.00 2.46 2.31 2.55 0.72", "In 0 (5 O) 3.70 144 126 126 132 0.46", "O 81 (InGaZn2) 3.80 1.97 -1.68 -1.65 -1.75 0.63"]}, "run_times": ["r²SCAN ground state, with core levels and field gradients, in VASP, 2 runs (168 to 169 atoms): 478 to 671 s each on 16 vCPUs (AMD EPYC, Intel Xeon).", "LAK ground state, with core levels and field gradients, in VASP (169 atoms): 1,056 s on 16 vCPUs (AMD EPYC).", "HSE06 ground state, with core levels and field gradients, in VASP (169 atoms): 2,765 s on 16 vCPUs (Intel Xeon)."]}